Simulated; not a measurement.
{"formula": "SrMnO4", "space_group": "P2_1/c", "property": "dielectric response", "method": {"name": "PBEsol+U (U = 3.9 eV on Mn) perturbation theory, at 0 K, in its magnetic order", "program": "dft", "known_error": "In our tests of PBEsol on magnetic insulators, nearly all with a U, the electronic permittivity was typically 17% above the measured one (17 crystals, whose mean errors ran from 5 to 40%), and the static one typically 15% off, mostly too high, and at worst by about 43% (19, many measured at room temperature)."}, "notes": ["The remaining notes are on the crystal's structure and ground state.", "In our tests on oxides, the gap in r²SCAN with a U missed measured ones by 0.5 eV on average, and was about as often too wide as too narrow.", "r²SCAN+U can choose the wrong magnetic order, or give one to a crystal that really has none."], "caution": "Some of these results are doubtful; see the notes after them.", "values": {"static_permittivity": null, "electronic_permittivity": null, "ionic_permittivity": null, "refractive_index": null, "principal_refractive_indices": null, "birefringence": null, "reflectance_below_the_gap": null, "electronic_polarisability_Å3_per_formula_unit": null, "static_permittivity_tensor": null, "electronic_permittivity_tensor": null, "born_charges_e": null, "infrared_active_frequencies_cm-1": null, "permittivity_that_each_adds": null, "other_optical_frequencies_cm-1": null, "highest_polar_longitudinal_frequency_cm-1": null}, "structure": {"cell": {"a": 6.722, "b": 7.374, "c": 8.569, "beta": 126.45}, "sites": [["Sr", "4e", 0.1721, 0.1577, 0.2729], ["Mn", "4e", 0.3101, 0.6651, 0.1975], ["O", "4e", 0.1143, 0.664, 0.6195], ["O", "4e", 0.2042, -0.0041, 0.7618], ["O", "4e", 0.3268, 0.6038, 0.0225], ["O", "4e", 0.4085, 0.2187, 0.1215]], "relaxed_in": "r²SCAN+U (U = 1.7 eV on Mn)", "starting_structure": "a guess, made by putting other elements into another crystal's structure, and relaxing or resizing it with learned potentials"}, "ground_state": {"method": "r²SCAN+U", "program": "dft", "energy_above_hull_meV_per_atom": 110, "magnetic_order": "ferromagnetic", "kind_of_order_is_decided_in_this_method": false}, "notes_on_the_results": {"notes": ["In r²SCAN+U the gap is under 0.3 eV, so the crystal was relaxed again in PBEsol+U, with a U of 3.9 eV on Mn. These results are for that crystal, and the structure that is given is the one from which it began. The new cell is 1.5% smaller, and its gap on the k-mesh is 0.17 eV.", "The numbers that follow are only as calculated, and are too unsure to count as results. In PBEsol+U the least direct gap is only 0.16 eV, under our limit of 0.3 eV, below which the response to a field may not be converged.", "The k-mesh may be coarse for the vibrations. It wasn't refined further, since a small error in their forces would change the static permittivity by under 4%.", "Electronic permittivity ε∞, with the ions held: 7.77 along b, and from 4.99 to 7.67 in the plane of a and c, with a mean of 6.81. Well below the gap and above the vibrations, the mean gives a refractive index of 2.609, and the birefringence is 0.555. The least direct gap is only 0.16 eV in PBEsol+U, whose gaps are usually too narrow, so the electronic permittivity and the figures that grow with it may be too large. In our tests r²SCAN's ε∞ was 7% above measurement in GaAs, but 29% in Cu₂O, whose band edge has d states.", "Born charges in e, as means over directions: Sr +2.93 (principal values +2.55, +2.85 and +3.40), Mn +3.00 (principal values +1.90, +3.16 and +3.96), O1 −1.56 (principal values −3.19, −0.87 and −0.62), O2 −1.50 (principal values −2.95, −0.94 and −0.62), O3 −1.47 (principal values −2.54, −1.40 and −0.45), O4 −1.41 (principal values −2.44, −1.23 and −0.56).", "Static permittivity, with the ions free and the cell held: 12.7 along b, and from 10.2 to 21.5 in the plane of a and c, with a mean of 14.8. Of the 8.00 that the ions add to the mean permittivity, 1.53 comes from the vibration at 142 cm⁻¹ (kinetic energy 50% Sr and 44% O), 1.28 from that at 119 cm⁻¹ (68% O, 17% Mn and 15% Sr) and 1.05 from that at 84 cm⁻¹ (51% Sr, 34% O and 15% Mn). The polar vibrations' mean frequency, weighted by what each adds and taken over inverse squares, is 128 cm⁻¹.", "Optical vibrations at Γ, without the longitudinal shift, run from 54 to 923 cm⁻¹, and number 69. The lowest optical vibration's kinetic energy is 60% Sr, 29% O and 11% Mn, and the highest one's 69% O and 31% Mn. With the field that a long polar wave brings, the highest frequency in any direction is 931 cm⁻¹.", "The remaining notes are on the crystal's structure and ground state.", "The magnetic order is undecided, since the lowest states are too close to rank with confidence.", "The gap depends on the order: in r²SCAN+U and on the same k-points, another state, with opposed spins and no net moment, has a gap that is 0.25 eV wider."]}, "run_times": {"this_property": ["PBEsol+U single point, 4 runs (24 atoms, spin-polarised): from 17 s to 27 s (both of those: 36 k-points) on 4 vCPUs (Intel Xeon), summing to 85 s.", "PBEsol+U single point, 2 runs (24 atoms, spin-polarised): 23 s (128 k-points) and 29 s (126 k-points) on 16 vCPUs (Intel Xeon).", "PBEsol+U search for the lowest filling of the orbitals, 2 runs (24 atoms, 8 k-points, spin-polarised, light settings): 25 s to 9.4 min each on 4 vCPUs (Intel Xeon).", "PBEsol+U relaxation (24 atoms, 60 k-points, spin-polarised, 6 steps): 24 s on 16 vCPUs (Intel Xeon).", "PBEsol+U single point with band energies, 2 runs (24 atoms, 126 k-points, spin-polarised): 21 s (bands at 16 k-points) and 38 s (bands at 109 k-points) on 16 vCPUs (Intel Xeon).", "PBEsol+U DFPT Γ-point phonons, permittivity and Born charges with their ground state (24 atoms, 126 k-points, further k-points of its own for the field's response, spin-polarised): 19 min on 16 vCPUs (Intel Xeon).", "Together these used 6.3 vCPU-hours."]}}